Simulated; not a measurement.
{"formula": "Mn3Si", "space_group": "I4/mmm", "property": "relaxed structure and formation energy", "method": {"name": "r²SCAN", "program": "dft", "known_error": "On magnetic metals in our tests, it missed measured formation enthalpies by 0.08 eV per atom and volumes by 2% on average. Its competing phases and elements may have used any of our builds. Put on one zero, their energies agreed within 0.13 meV per atom in nine of ten, but about one magnetic run in fifty ended in another state."}, "notes": ["A learned potential took the relaxation's first steps, and DFT finished it. No distortion of lower symmetry was looked for, except any that an order of spins or orbitals brings, so the crystal may be unstable against one.", "The hull is built from a list of measured and predicted phases of these elements, in the same method. Most of those were relaxed by a learned potential and then loosely by DFT, which in a few left the potential's cell as it was.", "In our tests the cohesive energies of 22 transition metals missed by 0.4 eV per atom on average, and a compound carries its elements' errors in proportion.", "The states at the Fermi level are averaged over about 0.1 eV.", "A label such as Mn1 counts that element's sites, in the structure's order.", "The formation energy is relative to antiferromagnetic δ-Mn (lower in r²SCAN than its usual form) and diamond Si.", "r²SCAN can give a metal moments that are too large, or that the real one lacks, and can choose the wrong order.", "r²SCAN's large moments on Mn made several metals' volumes over 5% too large in our tests."], "caution": "Some of these results are doubtful; see the notes after them.", "values": {"formation_energy_eV_per_atom": -0.283, "energy_above_hull_meV_per_atom": 0, "cohesive_energy_eV_per_atom": 3.87, "band_gap_eV": 0.0, "states_at_fermi_level_per_eV_per_atom": 0.4, "unenhanced_sommerfeld_coefficient_mJ_per_K2_per_mol_of_atoms": 0.95, "density_g_per_cm3": 6.66, "volume_Å3_per_atom": 12.03, "magnetic_order": "ferrimagnetic", "kind_of_order_is_decided_in_this_method": true, "net_moment_μB_per_formula_unit": 1.09, "dimensions_of_bonding": 3, "is_polar": false, "nearest_neighbours_Å": {"Mn–Mn": 2.55, "Mn–Si": 2.55}, "neighbours": {"Mn1": "8 Mn at 2.55 Å and 4 Si at 2.61 Å [cuboctahedron]", "Mn2": "8 Mn (4 at 2.55 and 4 at 2.61 Å) and 4 Si at 2.55 Å [cuboctahedron]", "Si": "12 Mn (8 at 2.55 and 4 at 2.61 Å) [cuboctahedron]"}, "shortest_distances_of_other_pairs_Å": {"Si–Si": 3.69}, "lowest_mixture_of_other_formulas": [{"formula": "Mn5Si3", "space_group": "P6_3/mcm", "share_of_atoms": 0.667, "formation_energy_eV_per_atom": -0.378, "structure_is_from": "the Materials Project"}, {"formula": "Mn", "share_of_atoms": 0.333}], "energy_above_that_mixture_meV_per_atom": -31}, "measured": ["Measured on Mn3Si (Fm-3m): Sommerfeld coefficient 17.2 mJ/(K² mol of atoms) (roughly, at low temperatures, from the heat capacity, on a polycrystal).", "Measured on Mn3Si (Fm-3m): band gap 0 eV (metallic, no gap).", "Measured on Mn3Si (cubic, Fm-3m): density 6.6 g/cm³.", "Measured on Mn3Si (low temperature form, Fm-3m): density 6.71 g/cm³ (pycnometry).", "Measured on Mn3Si (β): density 6.6 g/cm³ (phase stable above 600°, X-ray).", "Measured on Mn3Si (Fm-3m): formation enthalpy -103 kJ/mol (298 K).", "Measured on Mn3Si (Fm-3m): formation enthalpy -25.6 kcal/mol, or -0.278 eV/atom (298 K).", "Measured on Mn3Si (Fm-3m): volume 11.71 Å³/atom (diffraction).", "Measured on Mn3Si (Fm-3m): volume 11.67 Å³/atom (diffraction)."], "structure": {"cell": {"a": 3.692, "c": 7.059}, "sites": [["Mn", "2a", 0, 0, 0], ["Mn", "4d", 0, 0.5, 0.25], ["Si", "2b", 0, 0, 0.5]], "relaxed_in": "r²SCAN", "before_relaxation": {"source": "a calculated one from the Alexandria database", "space_group": "Immm", "cell": {"a": 2.818, "b": 3.871, "c": 7.914}, "sites": [["Mn", "2a", 0, 0, 0], ["Mn", "4j", 0.5, 0, 0.2547], ["Si", "2c", 0.5, 0.5, 0]]}}, "notes_on_the_results": {"notes": ["The crystal's relaxation moved far from the starting structure.", "The crystal's relaxation began in space group Immm with 4 atoms in the primitive cell, and ended within 0.03 Å of the higher symmetry of space group I4/mmm.", "Another structure of this formula, one built by analogy with a form of Ni₃Si, in space group Pm-3m, lies 51 meV per atom above the crystal.", "Another structure of this formula, one from the Materials Project in space group I4mm, lies 62 meV per atom above the crystal.", "The relaxed crystal is itself among the listed phases, one from our own calculations."]}, "run_times": {"relaxation_and_ground_state": ["The learned potential PET-OMat, first guess at the structure, which DFT may not use (4 atoms): 13 s on 4 vCPUs (Intel Xeon).", "r²SCAN single point, 2 runs (4 atoms, spin-polarised): 59 s (192 k-points) and 59 s (1,024 k-points, light settings) on 4 vCPUs (AMD EPYC).", "r²SCAN relaxation, 6 runs (spin-polarised): from 6 s (8 atoms, 400 k-points, 3 steps) to 29 s (8 atoms, 900 k-points, 7 steps) on 16 vCPUs (AMD EPYC), summing to 1.8 min.", "r²SCAN relaxation (4 atoms, 800 k-points, spin-polarised, 4 steps): 12 s on 4 vCPUs (AMD EPYC).", "r²SCAN single point, 17 runs (spin-polarised, light settings): from 6 s (4 atoms, 1,024 k-points) to 17 s (8 atoms, 512 k-points) on 4 vCPUs (AMD EPYC), summing to 2.9 min.", "r²SCAN single point, 3 runs (8 atoms, 512 k-points, spin-polarised, light settings): 7 to 13 s each on 16 vCPUs (AMD EPYC), summing to 28 s.", "r²SCAN single point with band energies (4 atoms, 4,500 k-points, bands at 392 k-points, spin-polarised): 12 s on 16 vCPUs (AMD EPYC).", "Together these used 61 vCPU-minutes."]}}